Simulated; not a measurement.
{"formula": "BaMg2F6", "space_group": "P4/mmm", "property": "lattice thermal conductivity", "of": {"temperature_K": 600}, "method": {"name": "the phonons' Boltzmann equation with three-phonon, four-phonon and isotope scattering, and wave-like tunnelling between branches, on forces from r²SCAN", "program": "The DFT code, phono3py 4.13 and FourPhonon 1.3, with our own scripts for the force constants", "known_error": "In our tests near 300 K, some in PBEsol, crystals that were too anharmonic for this method or had imaginary modes came out at 0.3 to 4 times the measured value."}, "notes": ["The crystal is taken as perfectly ordered, and any mixing of its elements on one kind of site, as in a solid solution, would usually lower the conductivity, and greatly if their masses differ widely.", "An element's sites are numbered in the order in which the structure lists them.", "Wavevectors q are in the reciprocal axes of the conventional cell.", "The remaining notes are on the crystal's structure and ground state.", "The gap of a halide in r²SCAN is typically 25 to 35% too narrow, by our tests."], "caution": "Some of these results are doubtful; see the notes after them.", "structure": {"cell": {"a": 3.951, "c": 8.314}, "sites": [["Ba", "1a", 0, 0, 0], ["Mg", "2h", 0.5, 0.5, 0.2761], ["F", "1c", 0.5, 0.5, 0], ["F", "1d", 0.5, 0.5, 0.5], ["F", "4i", 0, 0.5, 0.2277]], "relaxed_in": "r²SCAN", "starting_structure": "a calculated one, made by putting other elements into a structure from the Materials Project or the Crystallography Open Database and relaxing it with the learned potential PET-OMat"}, "values": {"conductivity_W_per_m_K": null}, "ground_state": {"method": "r²SCAN", "program": "dft", "energy_above_hull_meV_per_atom": 44, "magnetic_order": "none"}, "notes_on_the_results": {"notes": ["The conductivity isn't settled, since at 600 K the calculated widths of its phonons are on average 12.6% of their frequencies, and we trust this perturbation theory only up to 8%. Without four-phonon scattering, whose calculated rates are unsure once they are so high, the mean width would be 6.8%. The fitted force constants give no imaginary phonon.", "The solution itself came to 2.02 W/(m K), as a mean over directions. That and the figures below may be far off, and count as no values. In our tests, crystals that were too anharmonic mostly came out at 0.4 to 0.9 times their measured conductivities, but CuI at 4 times. The force constants were fitted to the forces in 86 randomly displaced supercells, with Born charges found by perturbation theory with r²SCAN.", "By direction, the solution came to 2.32 W/(m K) in the plane of a and b, and 1.42 along c.", "The heat capacity is 2.75 MJ/(m³ K). In displacements as large as classical thermal motion's, the cubic forces are 25% of the harmonic ones. The strongest bonds set that figure, which says little of a loosely held atom. Over all the modes, most of which carry little heat, the phonons' widths are on average 12.6% of their frequencies, and would be 6.8% without four-phonon scattering. Four-phonon collisions make 24% of the scattering of those that carry the heat.", "Half of the heat is carried by phonons below 54 cm⁻¹, and nine tenths below 316, in a spectrum that reaches 700 and whose widest gap runs from 521 to 631. Half is carried by free paths of over 6.7 nm, in modes that hold 0.74% of the heat capacity. Half is carried by phonons that are faster than 2.6 km/s, and half by those that live longer than 2.4 ps. These medians follow whichever modes still carry the heat, so more scattering can raise them.", "By frequency, in steps of 50 cm⁻¹ from zero, the shares of the heat are 46, 17, 3, 7, 5, 9, 4 and 4%, with 4% above 400. By branch, counted from the lowest at each wavevector, the first 6 carry 21, 31, 11, 1, 0 and 2%, and the other 21 together 33%.", "These are the 8 modes with the largest shares of the heat on this mesh of 1,183 wavevectors, each with its number of equivalent wavevectors, its frequency, speed and lifetime, and their joint share: branch 2 at q = (1/13, 0, 1/7), ×8, 26 cm⁻¹, 3.1 km/s, 28 ps, 6.2%; branch 2 at q = (1/13, 0, 0), ×4, 22 cm⁻¹, 3.3 km/s, 32 ps, 5.1%; branch 1 at q = (1/13, 0, 0), ×4, 16 cm⁻¹, 2.6 km/s, 51 ps, 4.9%; branch 2 at q = (0, 0, 1/7), ×2, 13 cm⁻¹, 2.2 km/s, 120 ps, 3.4%; branch 1 at q = (0, 0, 1/7), ×2, 13 cm⁻¹, 2.2 km/s, 120 ps, 3.4%; branch 3 at q = (1/13, 0, 0), ×4, 38 cm⁻¹, 5.6 km/s, 7.3 ps, 3.4%; branch 1 at q = (1/13, 1/13, 0), ×4, 23 cm⁻¹, 2.7 km/s, 23 ps, 2.1%; branch 1 at q = (1/13, 0, 2/7), ×8, 33 cm⁻¹, 2.6 km/s, 16 ps, 1.9%. The modes nearest Γ also stand for the longer waves that the mesh misses, so their shares, and those of the lowest frequencies, depend on the mesh. The four-phonon rates are sampled at random, so the lifetime and share of a mode that is scattered mostly that way can be far off.", "It would be 32% higher without four-phonon scattering, the same with one isotope of each element, and the same by relaxation times, which treat every collision as resisting the flow. Tunnelling between modes gives 28% of it, or 0.57 W/(m K), which is left out of the shares of the heat above. Our own correction for the longest sound waves, which phono3py's mesh samples poorly, gives 10% of the conductivity. In grains of 100 nm, whose walls scatter every phonon, it is 1.70 W/(m K), or 84% as much. That includes 0.57 W/(m K) of tunnelling, which was calculated again with the walls' scattering added to the modes' widths. Of the heat in those grains, tunnelling aside, half is carried below 85 cm⁻¹ and nine tenths below 346, and the lowest three branches carry 54%. With tunnelling, the conductivity within such a grain is 1.98 W/(m K) along a, 1.98 along b and 1.14 along c. Tunnelling isn't calculated again for the mean values without four-phonon scattering and with one isotope of each element, but is held at 0.57 W/(m K).", "By the fitted force constants, the lowest optical mode at Γ is 120 cm⁻¹, moving the atoms mostly perpendicular to c, with 69% of its kinetic energy on F (66% on F2) and 28% on Ba; and the lowest mode of the waves that double the cell, at Z, is 32 cm⁻¹, moving the atoms mostly perpendicular to c, with 54% of its kinetic energy on Ba, 31% on F (25% on F3) and 15% on Mg. Under 40 cm⁻¹ the fit can be off by tens of cm⁻¹, and can hide a weak instability. A mode can be low because its atoms are heavy, so these shares needn't show which atom is held most loosely.", "At 600 K its phonons are strongly damped. Heat then also shifts their frequencies, which is left out, and can change the value by a third or more.", "A separate calculation of its harmonic spectrum, by frozen waves, found no imaginary mode at its own wavevectors."]}, "run_times": {"this_property": ["Drawing of randomly displaced supercells: 2 s on 4 vCPUs (AMD EPYC).", "r²SCAN single point, 90 runs: from 6 s (27 atoms, 12 k-points) to 45 s (36 atoms, 12 k-points) on 4 vCPUs, summing to 24 min.", "r²SCAN DFPT permittivity and Born charges with their ground state (9 atoms, 64 k-points, further k-points of its own for the field's response): 7 s on 4 vCPUs (Intel Xeon 6975P-C).", "phono3py and FourPhonon, phonon Boltzmann transport with three-phonon scattering and randomly sampled four-phonon processes, after a fit of force constants to given forces (9 atoms, 1,183 three-phonon q-points): 3.0 min on 16 vCPUs (AMD EPYC).", "Together these used 2.4 vCPU-hours."]}}